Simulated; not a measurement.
{"formula": "Ba6Ge2Br3Cl", "space_group": "C2/m", "property": "band gap", "method": {"name": "HSE06, without phonons or spin–orbit coupling, but for the values that name the coupling", "program": "dft", "known_error": "In our tests on 27 semiconductors to which it gave under 1 eV, HSE06 missed the measured gap by 0.2 eV on average."}, "notes": ["The change that spin–orbit coupling makes to the gap is from HSE06 made self-consistent with it.", "Coordinates of k are in the reciprocal axes of the conventional cell."], "caution": "Some of these results are doubtful; see the notes after them.", "structure": {"cell": {"a": 20.831, "b": 4.789, "c": 9.431, "beta": 103.88}, "sites": [["Ba", "4i", 0.1686, 0, 0.596], ["Ba", "4i", 0.1735, 0, 0.0614], ["Ba", "4i", 0.4908, 0, 0.2556], ["Ge", "4i", 0.3403, 0, 0.1862], ["Br", "2a", 0, 0, 0], ["Br", "4i", 0.3396, 0, 0.6763], ["Cl", "2c", 0, 0, 0.5]], "relaxed_in": "r²SCAN+rVV10", "starting_structure": "a calculated one from the Alexandria database"}, "values": {"band_gap_eV": 0.11, "gap_type": "direct", "valence_top_at": "zone-boundary point k = (1, 0, 0)", "conduction_bottom_at": "zone-boundary point k = (1, 0, 0)", "least_direct_gap_eV": 0.11, "band_gap_with_spin_orbit_eV": 0.1, "least_direct_gap_with_spin_orbit_eV": 0.1}, "ground_state": {"method": "r²SCAN+rVV10", "program": "dft", "energy_above_hull_meV_per_atom": 49, "band_gap_eV": 0.0, "magnetic_order": "none"}, "notes_on_the_results": {"notes": ["In so narrow a gap the coupling may have inverted the bands, which this calculation doesn't check.", "The remaining notes are on the crystal's structure and ground state.", "The ground state's bands, in r²SCAN+rVV10, touch or overlap only slightly, and that functional can close a real gap."]}, "run_times": {"this_property": ["HSE06 single point with band energies, 3 runs (12 atoms, 36 k-points): from 32 s (bands at 7 k-points) to 32 s (bands at 5 k-points) on 32 vCPUs (Intel Xeon), summing to 96 s.", "HSE06 single point with band energies, 6 runs (12 atoms): from 20 s (15 k-points, bands at 5 k-points) to 47 s (25 k-points, bands at 9 k-points) on 16 vCPUs (Intel Xeon), summing to 3.0 min.", "r²SCAN+SOC single point with band energies (12 atoms, 80 k-points, with a search for the band edges over many further k-points): 89 s on 16 vCPUs (Intel Xeon).", "HSE06+SOC single point with band energies, 2 runs (12 atoms, 25 k-points): 2.4 min (bands at 3 k-points) and 3.0 min (bands at 5 k-points) on 32 vCPUs (Intel Xeon).", "r²SCAN single point (12 atoms, 24 k-points): 17 s on 4 vCPUs (Intel Xeon).", "r²SCAN single point (12 atoms, 240 k-points): 20 s on 16 vCPUs (Intel Xeon).", "r²SCAN single point with band energies, 3 runs (12 atoms, 120 k-points): from 9 s (bands at 15 k-points) to 43 s (bands at 178 k-points) on 16 vCPUs, summing to 76 s.", "Together these used 5.4 vCPU-hours."]}}